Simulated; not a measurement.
{"formula": "In2S3", "space_group": "R-3c", "property": "large polarons", "method": {"name": "r²SCAN, by Fröhlich's model and Feynman's solution of it, from the band masses, the Born charges and the vibrations at Γ", "program": "dft", "known_error": "In our tests on six simple semiconductors and halides, the electrons' coupling lay within 20% of the value that follows from measurements in five (listed by Devreese, arXiv:cond-mat/0004497) and was half of it in CuCl (whose measured phonon we took from memory), and holes, edges of d or f bands and compounds of Pb, Bi or Po weren't tested."}, "notes": ["Spin–orbit coupling is left out. Where an edge is made of the levels of In, other than s levels, it can change that carrier's mass severalfold, and the other values change with the mass.", "Masses are in electron masses, at the polar phonons' energy from each band edge, and α is the Fröhlich coupling. The model leaves out short-range forces, which can trap a carrier whatever its α.", "Here k is in the reciprocal vectors of the cell that is given.", "The remaining notes are on the crystal's structure and ground state.", "The measured crystal that matches it was made under high pressure, and may be only metastable at normal pressure.", "A real form can lie above another if it is made at high pressure or temperature. DFT can also misrank two forms, as r²SCAN puts rutile above anatase, and hcp Co above bcc."], "caution": "Some of these results are doubtful; see the notes after them.", "structure": {"cell": {"a": 6.601, "c": 17.728}, "sites": [["In", "12c", 0, 0, 0.1455], ["S", "18e", 0.2995, 0, 0.25]], "relaxed_in": "r²SCAN", "starting_structure": "a measured one from the Crystallography Open Database"}, "values": {"electron_frohlich_coupling": 0.464, "electron_polaron_binding_meV": 17, "electron_polaron_mass_m_e": 0.12, "hole_frohlich_coupling": 1.34, "hole_polaron_binding_meV": 48, "hole_polaron_mass_m_e": 1.1, "mean_longitudinal_polar_phonon_meV": 35}, "ground_state": {"method": "r²SCAN", "program": "dft", "energy_above_hull_meV_per_atom": 21, "magnetic_order": "none"}, "notes_on_the_results": {"notes": ["ε∞ is 7.90 and ε₀ is 18.8, and 1/ε∞ − 1/ε₀, as a mean over directions, is 0.0729. The longitudinal polar modes that screen most lie between 24 and 40 meV.", "Electrons, at Γ: the conductivity mass is 0.11, and α uses ⟨√m⟩² = 0.10. Summed over the polar modes, α is 0.46, and with a mean phonon of 35 meV the length √(ħ/2mω) is 32.1 Å. The polaron is bound by 16.5 meV, and its mass is 0.12.", "Holes, at a point near k = (0.17, 0.17, 0): the conductivity mass is 0.84, and α uses ⟨√m⟩² = 0.86. Summed over the polar modes, α is 1.34, and with a mean phonon of 35 meV the length √(ħ/2mω) is 11.2 Å. The polaron is bound by 48.4 meV, and its mass is 1.1. With the band's anisotropy, the coupling adds to the polaron's mass, to first order, as α = 1.56 would in a round band. By direction and band, the masses run from about 0.38 to 1.6 or more, so one mass stands for them only roughly.", "Each band within 0.12 eV of an edge is calculated out to 0.4 Å⁻¹ from it, and interpolated smoothly between the calculated directions. The conductivity mass is from the carriers' mean squared speed in those bands, by Boltzmann's weights. Their kT is set to two fifths of the phonons' energy, so that a parabolic band's current would be carried at that energy.", "For the coupling and the range of masses, a band is taken as a parabola in each direction, which understates α and the polaron's mass where it flattens further out. Where it doesn't reach the phonons' energy, the parabola is fitted where it comes nearest to that, and is rough. In the coupling, a split-off band counts by its Boltzmann factor at 300 K, or is left out if it's over 0.04 eV away and flat in some direction. A polaron's mass is the conductivity mass times the factor that Feynman's whole solution gives for the ellipsoid that best fits its band.", "With so narrow a calculated gap, ε∞ and a light band's mass can be far off, and the polarons' values with them.", "The remaining notes are on the crystal's structure and ground state.", "The crystal lies 21 meV per atom above another structure of this formula, a measured one (COD 4000813) in space group I4_1/amd.", "At its size, the gap in r²SCAN is typically 20 to 40% too narrow, by our tests, and can be under half the real one."]}, "run_times": {"this_property": ["r²SCAN DFPT Γ-point phonons, permittivity and Born charges with their ground state (10 atoms, 100 k-points, 1,344-point k-mesh for the field's response in a reduced basis): 5.7 min on 16 vCPUs (AMD EPYC).", "r²SCAN single point with band energies, 2 runs (10 atoms, 50 k-points): 6 s (bands at 13 k-points) and 13 s (bands at 56 k-points) on 4 vCPUs (Intel Xeon).", "r²SCAN single point with band energies (10 atoms, 50 k-points, bands at 197 k-points): 9 s on 16 vCPUs (Intel Xeon).", "Together these used 95 vCPU-minutes."]}}